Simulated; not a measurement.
{"formula": "Co3Pt", "space_group": "Imm2", "property": "magnetic moments under pressure", "method": {"name": "r²SCAN, from cells of slightly less and more volume with the shape and atoms relaxed, at 0 K", "program": "dft", "known_error": "In our tests of r²SCAN on three strongly magnetic metals, the net moment's fall with pressure was within 12% of the measured one in two of them, but three times too small in YFe₂, and in 29 crystals whose d ln m/d ln V was 1 or more, another meta-GGA found no magnetic order in half, and typically differed by a factor of two in the rest."}, "notes": ["The values leave out spin–orbit coupling.", "The remaining notes are on the crystal's structure and ground state.", "r²SCAN puts the magnetic metals Cr, Fe and Co too low in energy beside many of their compounds, so one that has been made can seem unstable, most of all where that element is among its competing phases.", "r²SCAN can give a metal moments that are too large, or that the real one lacks, and can choose the wrong order."], "caution": "The crystal's structure or ground state is in some doubt; see the notes after the results.", "values": {"log_moment_slope_with_log_volume": 0.53, "hydrostatic_bulk_modulus_GPa": 228}, "structure": {"cell": {"a": 2.627, "b": 8.277, "c": 4.438}, "sites": [["Co", "2a", 0, 0, 0], ["Co", "4d", 0, 0.2553, 0.3429], ["Pt", "2b", 0, 0.5, 0.9956]], "relaxed_in": "r²SCAN", "starting_structure": "a calculated one from the Alexandria database"}, "ground_state": {"method": "r²SCAN", "program": "dft", "energy_above_hull_meV_per_atom": 81, "magnetic_order": "ferromagnetic"}, "notes_on_the_results": {"notes": ["With 2% less and more volume (steps of 0.02 in ln V), and the shape and atoms relaxed, in the same magnetic order, the pressure changes by +4.79 and −4.33 GPa, which is a bulk modulus of 228 GPa. Each 1% of volume changes a by 0.31%, b by 0.35% and c by 0.34%.", "The integral of the spin density's size, which is 1.77 μB per atom, changes by −1.06% when squeezed and by +1.06% when stretched, so d ln m/d ln V is 0.53. The net moment changes by −0.058 and +0.059 μB per formula unit.", "The remaining notes are on the crystal's structure and ground state.", "The crystal lies 81 meV per atom above another structure of this formula, one from the Materials Project in space group P6_3/mmc."]}, "run_times": {"this_property": ["r²SCAN relaxation in a fixed cell, 8 runs (4 atoms, 4,320 k-points, spin-polarised): from 23 s (1 step) to 56 s (3 steps) on 16 vCPUs, summing to 5.3 min."]}}